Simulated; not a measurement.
{"formula": "RbLiY2Se4", "space_group": "Cmcm", "property": "band gap", "method": {"name": "HSE06, without phonons or spin–orbit coupling, but for the values that name the coupling", "program": "dft", "known_error": "In our tests on 150 semiconductors to which it gave 1 to 4 eV, HSE06 missed the measured gap by 0.3 eV on average, and was up to about 1 eV too narrow in ionic ones."}, "notes": ["HSE06's band edges were sought on its k-mesh, at points where the ground state's bands lie at or near their edges, and where its own levels pointed to a narrower gap. So a place that symmetry doesn't fix is usually taken from those bands, and is only rough.", "The change that spin–orbit coupling makes to the gap is from HSE06 made self-consistent with it.", "In our tests on 16 gaps under 4 eV, HSE06 with the coupling was 0.2 eV narrower than measured on average, and it can be 1 eV narrower in an ionic crystal.", "Coordinates of k are in the reciprocal axes of the conventional cell."], "structure": {"cell": {"a": 4.181, "b": 14.001, "c": 14.512}, "sites": [["Rb", "4c", 0, 0.1087, 0.25], ["Li", "4c", 0, 0.8316, 0.25], ["Y", "8f", 0, 0.3659, 0.0615], ["Se", "4a", 0, 0, 0], ["Se", "4c", 0, 0.4242, 0.25], ["Se", "8f", 0, 0.2636, 0.6073]], "relaxed_in": "r²SCAN+rVV10", "starting_structure": "a calculated one from the Alexandria database"}, "values": {"band_gap_eV": 2.36, "gap_type": "indirect", "valence_top_at": "Γ", "conduction_bottom_at": "zone-boundary point k = (0, 1, 0)", "least_direct_gap_eV": 2.5, "least_direct_gap_at": "near k = (0, 1, 0.33)", "band_gap_with_spin_orbit_eV": 2.22, "least_direct_gap_with_spin_orbit_eV": 2.47}, "ground_state": {"method": "r²SCAN+rVV10", "program": "dft", "energy_above_hull_meV_per_atom": 19, "band_gap_eV": 1.91, "magnetic_order": "none"}, "run_times": {"this_property": ["HSE06 single point with band energies, 2 runs (16 atoms): 28 s (12 k-points, bands at 5 k-points) and 43 s (24 k-points, bands at 4 k-points) on 16 vCPUs (Intel Xeon).", "r²SCAN+SOC single point with band energies (16 atoms, 24 k-points, with a search for the band edges over many further k-points): 24 s on 16 vCPUs (Intel Xeon).", "HSE06+SOC single point with band energies (16 atoms, 12 k-points, bands at 1 k-point): 67 s on 32 vCPUs (Intel Xeon).", "r²SCAN single point, 2 runs (16 atoms): 8 s (24 k-points) and 26 s (96 k-points) on 4 vCPUs (Intel Xeon).", "r²SCAN single point with band energies (16 atoms, 24 k-points, bands at 60 k-points): 6 s on 16 vCPUs (AMD EPYC).", "r²SCAN single point with band energies (16 atoms, 24 k-points, bands at 20 k-points): 30 s on 4 vCPUs (Intel Xeon).", "Together these used 67 vCPU-minutes."]}}